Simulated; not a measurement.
{"title": "On YF₃(010) with one added YF₃ unit, one Y atom takes 3 acac in exchange for the surface's halide", "sort": "ligand exchange", "process": "A model of a step in thermal atomic layer etching. Materials and reagents are varied systematically, so this pair needn't be a known or workable etch.", "surface": "YF₃(010) with one added YF₃ unit. The reacting atom is the added Y. It starts with 6 F as neighbours, of which 1 F is terminal.", "notation": "Each energy is that of its equation's right side less the left, so it's negative where energy is released. What isn't in square brackets is a gas. acac is acetylacetonate.", "series": [{"series": "On fluorides and fluorinated surfaces, a metal atom takes 3 acac in exchange for the surface's halide", "what_changes": "the surface", "here": "YF₃(010) with one added YF₃ unit"}, {"series": "On YF₃(010) with one added YF₃ unit, one Y atom takes 3 of an anionic ligand in exchange for the surface's halide", "what_changes": "the ligand", "here": "acac"}, {"series": "On YF₃(010) with one added YF₃ unit, one Y atom takes one acac after another", "what_changes": "their number", "here": 3}, {"series": "On fluorides and fluorinated surfaces, a metal atom takes as many acac as its valence", "what_changes": "the surface", "here": "YF₃(010) with one added YF₃ unit"}], "method": {"slab": "The slab was cut from the crystal, at r²SCAN+rVV10's lattice, as a stoichiometric and nonpolar one whose ending the learned potential PET-MAD chose. Both its sides were relaxed in r²SCAN+rVV10 before its lowest atoms were held. One formula unit was then put on top, in the lowest place that the potential found, as a model of a rough surface. For this record DFT relaxed all but the 36 held atoms of the slab's 148 (Y₃₇F₁₁₁), in a periodic cell of 13.02 by 13.46 Å at 71° (1.66 nm²) that is 32.5 Å high.", "dft": "Plane-wave PAW DFT in our DFT code, with a cutoff of 570 eV (around which the plane waves fade out), the Γ point alone, Gaussian smearing of 0.02 eV and a dipole correction. Each gas is one molecule in a box, at the same cutoff. Structures were converged on r²SCAN+rVV10's own forces, to 0.03 eV/Å unless a doubt says otherwise, by our optimiser, in which a learned potential only chooses the next point. Each energy is then a single point with a search for lower electronic states, magnetic ones included. The values in HSE06-D3(BJ), rev-vdW-DF2, RPBE and ωB97M-V are such single points on r²SCAN+rVV10's structures, and not those methods' own minima or saddles. RPBE has no dispersion term, so can put a state that dispersion binds, as it does a large adsorbed molecule, far too high.", "search": "Each changed surface was searched with the potential PET-MAD-S 1.6, learned from r²SCAN without spin, with D3(BJ) added, in 432 to 480 relaxations from random starts, short hot dynamics, ligands placed anew and hops of anions. Only forms in which every ligand is whole and bonded to the reacting atom, and no other metal atom has moved by over 1.6 Å, were counted. Those counts include a deeper search, from new starts and with more moves of anions, for the surface with 2 acac on its Y atom and 2 F fewer, the surface with 3 acac on its Y atom and 3 F fewer and the surface without its Y atom and 3 F. For the surface with 3 acac on its Y atom and 3 F fewer, DFT also relaxed a form that was found from another start. The vacancy was also searched without the limit on moves, which gained 0.1 eV at most. More starts were then made from these states' forms and their relatives' (with other ligands, or more or fewer, on this slab or a like one), and most were first relaxed and ranked with a second learned potential. Such a start led DFT to the given form of [the surface with 2 acac on its Y atom and 2 F fewer] and [the surface with 3 acac on its Y atom and 3 F fewer]. This record's counts and times leave out that ranking, and the starts that weren't kept. Molecules' shapes and spins were searched with the learned potential OrbMol-v2. DFT relaxed the lowest one or few of each, and its own lowest is given. A lower form may exist.", "crystal": "The bulk crystal is YF₃ in the space group Pnma, relaxed in r²SCAN+rVV10, with a 4×3×5 mesh of k-points."}, "known_errors": ["This sort missed our check against the temperatures at which chlorosilanes and TiCl₄ begin to etch fluoride powders, which tests only an order. Over 17 cases, the energy of an atom's whole removal from one flat face in r²SCAN+rVV10 put 28 of 38 like pairs (74%) in the measured order, where the mark was 75% and chance gives 50%. Those cases rest on seven slabs, and no other ligand or sort of surface was tested.", "A search with twice the effort and another seed led DFT to a form of one of the changed surfaces over 0.1 eV lower in 11 of 46 repeated cases (by up to 1.33 eV). Those repeats were made without any deeper search. On halides, slabs with 1.5 to 2.1 times the atoms changed 12 cases' energies by 0.076 eV on average (2.1% of their mean size), and by at most 0.22. VASP, on the same structures and where it found the same total moments, changed 26 cases' energies by 0.035 eV on average (1.3% of their mean size), and by at most 0.18. A finer k-mesh changed 24 cases' energies by 0.007 eV on average (0.2% of their mean size), and by at most 0.08.", "With two or more ligands on the atom, one search alone can miss a far lower form. ", "Molecules and crystals passed our check of the changes between like cases, against measured or tabulated enthalpies, which include the vibrations that these energies lack. r²SCAN+rVV10's mean errors, with their shares of the enthalpies' mean size, were 0.17 eV (5%) for 19 sublimations of halides, 0.10 eV (9%) for 13 gaseous dimers and adducts, 0.31 eV (33%) for 9 gas reactions that each exchange two to four F for Cl (half of it from InF₃ alone) and 0.33 eV (35%) for 4 reactions that form gaseous acetylacetonates. In the first two groups its values mostly lie above the enthalpies. On r²SCAN+rVV10's structures the four shares were 4, 8, 50 and 52% in HSE06-D3(BJ); 11, 10, 39 and 46% in rev-vdW-DF2; 43, 42, 41 and 53% in RPBE; 4, 5, 35 and 24% in ωB97M-V.", "Energies are electronic ones, extrapolated to no smearing, with no zero-point, thermal or entropy terms and no spin–orbit coupling. They hold for this slab and coverage, and the slab's size wasn't varied for this case.", "These are differences between minima. No barrier was calculated, nor any decomposition of the ligands, and each gas is the one written molecule, though some would condense or form larger ones."], "values": [{"quantity": "energy to take up the last ligand from its acid", "definition": "[the surface with 2 acac on its Y atom and 2 F fewer] + Hacac → [the surface with 3 acac on its Y atom and 3 F fewer] + HF", "eV": {"r²SCAN+rVV10": 0.07, "HSE06-D3(BJ)": 0.12, "rev-vdW-DF2": 0.26, "ωB97M-V": -0.06}}, {"quantity": "energy for the atom to leave with its ligands", "definition": "[the surface with 3 acac on its Y atom and 3 F fewer] → [the surface without its Y atom and 3 F] + Y(acac)₃", "eV": {"r²SCAN+rVV10": 2.58, "HSE06-D3(BJ)": 2.36, "rev-vdW-DF2": 1.86, "ωB97M-V": 2.63}}, {"quantity": "energy for the atom to leave as its plain halide", "definition": "[the starting surface] → [the surface without its Y atom and 3 F] + YF₃", "eV": {"r²SCAN+rVV10": 3.49, "HSE06-D3(BJ)": 3.33, "rev-vdW-DF2": 3.0, "RPBE": 1.92, "ωB97M-V": 3.41}, "agreement": "The 4 methods with dispersion agree on the sign, and span 0.49 eV, or 14% of r²SCAN+rVV10's value. RPBE, without dispersion, has the same sign as r²SCAN+rVV10."}, {"quantity": "energy of the whole removal from this site", "definition": "[the starting surface] + 3 Hacac → [the surface without its Y atom and 3 F] + Y(acac)₃ + 3 HF", "eV": {"r²SCAN+rVV10": 2.11, "HSE06-D3(BJ)": 1.88, "rev-vdW-DF2": 1.87, "RPBE": 1.29, "ωB97M-V": 1.79}, "agreement": "The 4 methods with dispersion agree on the sign, and span 0.32 eV, or 15% of r²SCAN+rVV10's value. RPBE, without dispersion, has the same sign as r²SCAN+rVV10."}, {"quantity": "energy of the whole removal from the bulk crystal", "definition": "[one Y atom's share of the bulk crystal] + 3 Hacac → Y(acac)₃ + 3 HF", "eV": {"r²SCAN+rVV10": 3.43, "HSE06-D3(BJ)": 3.05, "rev-vdW-DF2": 3.0, "RPBE": 1.99, "ωB97M-V": 3.19}, "agreement": "The 4 methods with dispersion agree on the sign, and span 0.43 eV, or 13% of r²SCAN+rVV10's value. RPBE, without dispersion, has the same sign as r²SCAN+rVV10."}, {"quantity": "energy to take up the last ligand from another reagent", "definition": "[the surface with 2 acac on its Y atom and 2 F fewer] + Sn(acac)₂ → [the surface with 3 acac on its Y atom and 3 F fewer] + SnF(acac)", "eV": {"r²SCAN+rVV10": -0.16, "HSE06-D3(BJ)": -0.11, "rev-vdW-DF2": 0.0, "ωB97M-V": -0.21}}, {"quantity": "energy of the whole removal from this site by that reagent", "definition": "[the starting surface] + 3 Sn(acac)₂ → [the surface without its Y atom and 3 F] + Y(acac)₃ + 3 SnF(acac)", "eV": {"r²SCAN+rVV10": 1.43, "HSE06-D3(BJ)": 1.19, "rev-vdW-DF2": 1.09, "RPBE": -0.41, "ωB97M-V": 1.34}, "agreement": "The 4 methods with dispersion agree on the sign, and span 0.34 eV, or 24% of r²SCAN+rVV10's value. RPBE, without dispersion, has the opposite sign to r²SCAN+rVV10."}], "states": {"about": "All of these are r²SCAN+rVV10's, unless a key names another method. An atom's number is its place in the cell, and a bonded neighbour is any atom within about 1.3 times the sum of the covalent radii. A slab's gap and edges are those of the whole thin slab at its k-points, surface states and underside included, so they aren't the material's own. Where a molecule has no bound empty level, its LUMO is a state of its box. The dipole is the whole cell's, and is positive where its positive end is on top. Numbers differ from state to state. Positions are those of the reacting atom, its ligands and their bonded neighbours, or of the atoms around a vacancy, with the vacuum along +z.", "each": [{"state": "the starting surface", "formula": "Y₃₇F₁₁₁", "bonded_neighbours_Å": {"Y145": "F146 1.98, F148 2.11, F147 2.16, F130 2.22, F131 2.37, F105 2.49"}, "bonds_that_tie_it_to_the_surface_Å": {"Y145": [2.11, 2.16, 2.22, 2.37, 2.49]}, "bader_charges_e": {"Y145": 2.36}, "gap_eV": {"r²SCAN+rVV10": 7.2, "HSE06-D3(BJ)": 8.52}, "band_edges_from_the_vacuum_eV": {"r²SCAN+rVV10": {"highest_filled": -9.33, "lowest_empty": -2.13}, "HSE06-D3(BJ)": {"highest_filled": -10.44, "lowest_empty": -1.92}}, "dipole_e_Å": -0.48, "positions_Å": "F105 6.87 3.29 14.33; F130 4.60 3.50 15.76; F131 5.82 1.09 15.51; Y145 6.50 2.97 16.78; F146 6.09 2.66 18.69; F147 6.69 5.06 16.26; F148 8.32 2.03 16.26"}, {"state": "the surface with 2 acac on its Y atom and 2 F fewer", "formula": "Y₃₇C₁₀H₁₄O₄F₁₀₉", "other_starts_relaxed_by_dft_lie_higher_by_eV": [0.08, 0.12, 0.18, 0.18], "bonded_neighbours_Å": {"Y145": "F146 2.14, F131 2.28, F130 2.30, F105 2.42, O161 2.22, O167 2.23, O147 2.24"}, "bonds_that_tie_it_to_the_surface_Å": {"Y145": [2.14, 2.28, 2.3, 2.42]}, "ligands'_bonds_to_metal_atoms_Å": ["acac: O147–Y28 2.41, O147–Y145 2.24, O153–Y10 2.23", "acac: O161–Y145 2.22, O167–Y145 2.23"], "rise_from_its_starting_place_Å": -0.04, "bader_charges_e": {"Y145": 2.35, "O147": -1.31, "O153": -1.27, "O161": -1.28, "O167": -1.27, "sum over the ligands": -1.47}, "gap_eV": {"r²SCAN+rVV10": 3.77, "HSE06-D3(BJ)": 4.61}, "dipole_e_Å": 1.03}, {"state": "the surface with 3 acac on its Y atom and 3 F fewer", "formula": "Y₃₇C₁₅H₂₁O₆F₁₀₈", "other_starts_relaxed_by_dft_lie_higher_by_eV": [0.11, 0.18, 0.21, 0.23, 0.23], "bonded_neighbours_Å": {"Y144": "F145 2.14, F129 2.28, F130 2.29, F105 2.67, O166 2.23, O160 2.24, O152 2.39, O174 2.46"}, "bonds_that_tie_it_to_the_surface_Å": {"Y144": [2.14, 2.28, 2.29, 2.67]}, "ligands'_bonds_to_metal_atoms_Å": ["acac: O146–Y15 2.39, O146–Y31 2.54, O152–Y31 2.39, O152–Y144 2.39", "acac: O160–Y144 2.24, O166–Y144 2.23", "acac: O174–Y32 2.41, O174–Y144 2.46, O180–Y35 2.28"], "rise_from_its_starting_place_Å": 0.0, "bader_charges_e": {"Y144": 2.35, "O146": -1.29, "O152": -1.28, "O160": -1.27, "O166": -1.27, "O174": -1.31, "O180": -1.26, "sum over the ligands": -2.25}, "gap_eV": {"r²SCAN+rVV10": 3.15, "HSE06-D3(BJ)": 3.97}, "band_edges_from_the_vacuum_eV": {"r²SCAN+rVV10": {"highest_filled": -5.38, "lowest_empty": -2.23}, "HSE06-D3(BJ)": {"highest_filled": -5.81, "lowest_empty": -1.84}}, "dipole_e_Å": 1.31}, {"state": "Hacac", "formula": "C₅H₈O₂", "bonded_neighbours_Å": {"H1": "O8 1.03"}, "bader_charges_e": {"H1": 0.65, "O8": -1.2}}, {"state": "HF", "formula": "HF", "bonded_neighbours_Å": {"H1": "F2 0.92"}, "bader_charges_e": {"H1": 0.72, "F2": -0.72}}, {"state": "the surface without its Y atom and 3 F", "formula": "Y₃₆F₁₀₈", "bonded_neighbours_Å": {"F130": "Y32 2.22, Y31 2.22", "F131": "Y10 2.22, Y32 2.22", "F105": "Y28 2.27, Y31 2.39, Y32 2.46", "Y28": "8 F at 2.22 to 2.46", "Y31": "8 F at 2.22 to 2.45"}, "gap_eV": {"r²SCAN+rVV10": 7.86, "HSE06-D3(BJ)": 9.2}, "dipole_e_Å": 0.0, "positions_Å": "Y28 9.03 2.39 14.11; Y31 6.16 5.57 14.11; F105 6.96 3.32 14.15; F130 4.95 4.20 15.37; F131 5.91 1.01 15.37"}, {"state": "Y(acac)₃", "formula": "YC₁₅H₂₁O₆", "bonded_neighbours_Å": {"Y1": "O22 2.24, O36 2.24, O8 2.24, O16 2.24, O2 2.24, O30 2.25"}, "bader_charges_e": {"Y1": 2.34, "O2": -1.27, "O8": -1.27, "O16": -1.27, "O22": -1.27, "O30": -1.27, "O36": -1.28}, "homo_lumo_gap_eV": {"r²SCAN+rVV10": 3.63, "HSE06-D3(BJ)": 4.44}, "positions_Å": "Y1 10.41 11.77 11.81; O2 10.00 11.86 9.60; C3 10.69 12.11 8.57; C4 9.96 12.06 7.26; C5 12.06 12.41 8.58; C6 12.84 12.49 9.75; C7 14.30 12.82 9.64; O8 12.39 12.30 10.92; H9 9.52 11.07 7.14; H10 9.13 12.77 7.29; H11 10.60 12.28 6.41; H12 12.55 12.60 7.63; H13 14.50 13.72 10.22; H14 14.88 12.02 10.09; H15 14.63 12.97 8.61; O16 8.46 10.72 12.21; C17 8.12 9.52 12.46; C18 6.65 9.29 12.65; C19 9.01 8.44 12.56; C20 10.39 8.55 12.38; C21 11.25 7.33 12.52; O22 11.00 9.63 12.11; H23 6.12 9.61 11.75; H24 6.29 9.92 13.47; H25 6.41 8.25 12.86; H26 8.60 7.47 12.78; H27 12.01 7.51 13.28; H28 11.79 7.16 11.58; H29 10.68 6.43 12.77; O30 11.07 12.32 13.88; C31 10.91 13.32 14.66; C32 11.58 13.23 16.00; C33 10.15 14.45 14.33; C34 9.49 14.63 13.11; C35 8.70 15.89 12.87; O36 9.50 13.79 12.16; H37 11.20 12.35 16.53; H38 12.65 13.07 15.85; H39 11.42 14.12 16.61; H40 10.07 15.24 15.07; H41 8.72 16.57 13.73; H42 9.10 16.40 12.00; H43 7.67 15.62 12.64"}, {"state": "YF₃", "formula": "YF₃", "bonded_neighbours_Å": {"Y1": "F2 1.99, F4 1.99, F3 1.99"}, "bader_charges_e": {"Y1": 2.32, "F4": -0.77}}, {"state": "Sn(acac)₂", "formula": "SnC₁₀H₁₄O₄", "bonded_neighbours_Å": {"Sn1": "O8 2.15, O22 2.15, O2 2.26, O16 2.26"}, "bader_charges_e": {"Sn1": 1.45, "O22": -1.25}}, {"state": "SnF(acac)", "formula": "SnC₅H₇O₂F", "bonded_neighbours_Å": {"Sn1": "F2 1.96, O9 2.13, O3 2.13"}, "bader_charges_e": {"F2": -0.76, "O9": -1.25}}]}, "run_times": ["r²SCAN+rVV10 relaxation in our DFT code, with the learned potential PET-MAD choosing the steps, 14 runs (144 to 187 atoms): 86 to 361 s each on 16 vCPUs (AMD EPYC, AMD EPYC 9755, Intel Xeon, Intel Xeon 6975P-C).", "r²SCAN+rVV10 single point in our DFT code, with a search for lower electronic states, 14 runs (144 to 187 atoms): 148 to 722 s each on 16 vCPUs (AMD EPYC, AMD EPYC 9755, Intel Xeon).", "search for low forms with the learned potential PET-MAD and D3(BJ), 10 runs (144 to 187 atoms): 3,026 to 6,171 s each on 16 vCPUs (AMD EPYC, Intel Xeon).", "rev-vdW-DF2 single point in our DFT code, with a search for lower electronic states, 5 runs (144 to 187 atoms): 72 to 239 s each on 16 vCPUs (AMD EPYC, AMD EPYC 9755, Intel Xeon).", "RPBE single point in our DFT code, with a search for lower electronic states, 5 runs (144 to 187 atoms): 53 to 310 s each on 16 vCPUs (AMD EPYC, AMD EPYC 9755, Intel Xeon).", "HSE06-D3(BJ) single point in our DFT code, with a search for lower electronic states, 5 runs (144 to 187 atoms): 21 to 29 s each on one H100.", "ωB97M-V single point in our DFT code, with a search for lower electronic states, 5 runs (144 to 187 atoms): 54 to 89 s each on one H100.", "search for a molecule's low forms with the learned potential OrbMol-v2, 6 runs (2 to 43 atoms): 13 to 932 s each on 8 vCPUs (AMD EPYC, Intel Xeon).", "r²SCAN+rVV10 relaxation of a molecule in our DFT code, with the learned potential OrbMol-v2 choosing the steps, 6 runs (2 to 43 atoms): 12 to 823 s each on 16 vCPUs (AMD EPYC, Intel Xeon).", "r²SCAN+rVV10 single point of a molecule in our DFT code, with a search for lower electronic states, 4 runs (2 to 16 atoms): 32 to 53 s each on 8 vCPUs (AMD EPYC).", "rev-vdW-DF2 single point of a molecule in our DFT code, with a search for lower electronic states, 4 runs (2 to 16 atoms): 18 to 34 s each on 8 vCPUs (AMD EPYC).", "RPBE single point of a molecule in our DFT code, with a search for lower electronic states, 4 runs (2 to 16 atoms): 9 to 20 s each on 8 vCPUs (AMD EPYC).", "HSE06-D3(BJ) single point of a molecule in our DFT code, with a search for lower electronic states, 4 runs (15 to 43 atoms): 13 to 19 s each on one H200.", "ωB97M-V single point of a molecule in our DFT code, with a search for lower electronic states, 4 runs (15 to 43 atoms): 21 to 37 s each on one H200.", "HSE06-D3(BJ) single point of a molecule in our DFT code, with a search for lower electronic states, 2 runs (2 to 4 atoms): 19 to 25 s each on 8 vCPUs (AMD EPYC).", "ωB97M-V single point of a molecule in our DFT code, with a search for lower electronic states, 2 runs (2 to 4 atoms): 66 to 103 s each on 8 vCPUs (AMD EPYC).", "r²SCAN+rVV10 single point of a molecule in our DFT code, with a search for lower electronic states, 2 runs (29 to 43 atoms): 47 to 105 s each on 16 vCPUs (AMD EPYC).", "rev-vdW-DF2 single point of a molecule in our DFT code, with a search for lower electronic states, 2 runs (29 to 43 atoms): 32 to 101 s each on 16 vCPUs (AMD EPYC, Intel Xeon).", "RPBE single point of a molecule in our DFT code, with a search for lower electronic states, 2 runs (29 to 43 atoms): 17 to 68 s each on 16 vCPUs (AMD EPYC).", "r²SCAN+rVV10 single point of the bulk crystal in our DFT code, with a search for lower electronic states (16 atoms): 11 s on 16 vCPUs (AMD EPYC).", "rev-vdW-DF2 single point of the bulk crystal in our DFT code, with a search for lower electronic states (16 atoms): 7 s on 16 vCPUs (AMD EPYC).", "RPBE single point of the bulk crystal in our DFT code, with a search for lower electronic states (16 atoms): 6 s on 16 vCPUs (AMD EPYC).", "HSE06-D3(BJ) single point of the bulk crystal in our DFT code, with a search for lower electronic states (16 atoms): 19 s on one H100.", "ωB97M-V single point of the bulk crystal in our DFT code, with a search for lower electronic states (16 atoms): 21 s on one H100."]}